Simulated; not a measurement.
{"formula": "YWFe6Co5", "space_group": "Imm2", "property": "relaxed structure and formation energy", "method": {"name": "r²SCAN", "program": "dft", "known_error": "On magnetic metals in our tests, it missed measured formation enthalpies by 0.08 eV per atom and volumes by 2% on average. Its competing phases and elements may have used any of our builds. Put on one zero, their energies agreed within 0.13 meV per atom in nine of ten, but about one magnetic run in fifty ended in another state."}, "notes": ["A learned potential took the relaxation's first steps, and DFT finished it. No distortion of lower symmetry was looked for, except any that an order of spins or orbitals brings, so the crystal may be unstable against one.", "The values with spin–orbit coupling rest on a further run, with no atom moved and the spins started along c. All the others leave it out.", "The hull is built from a list of measured and predicted phases of these elements, in the same method. Most of those were relaxed by a learned potential and then loosely by DFT, which in a few left the potential's cell as it was.", "In our tests the cohesive energies of 22 transition metals missed by 0.4 eV per atom on average, and a compound carries its elements' errors in proportion.", "The states at the Fermi level are averaged over about 0.1 eV.", "A label such as Fe1 counts that element's sites, in the structure's order.", "Our list of phases has no other structure of this formula, so none was compared.", "The relaxed crystal is itself among the listed phases, one from the Materials Project.", "r²SCAN puts the magnetic metals Cr, Fe and Co too low in energy beside many of their compounds, so one that has been made can seem unstable, most of all where that element is among its competing phases. In our tests, the formation energies of CoSb, Co₂P, Zr₂Co, HfCo₂, FeGe, FeSi and Cr₃Si lay about 0.1 to 0.2 eV per atom above measured ones, but those of Pt's alloys with Cr or Fe (CrPt₃, FePt, FePt₃ and Fe₃Pt) lay about as far below.", "r²SCAN can give a metal moments that are too large, or that the real one lacks, and can choose the wrong order."], "values": {"formation_energy_eV_per_atom": 0.018, "energy_above_hull_meV_per_atom": 195, "cohesive_energy_eV_per_atom": 4.88, "band_gap_eV": 0.0, "states_at_fermi_level_per_eV_per_atom": 0.64, "unenhanced_sommerfeld_coefficient_mJ_per_K2_per_mol_of_atoms": 1.51, "density_g_per_cm3": 8.83, "volume_Å3_per_atom": 13.05, "magnetic_order": "ferromagnetic", "kind_of_order_is_decided_in_this_method": true, "net_moment_μB_per_formula_unit": 23.38, "formation_energy_with_spin_orbit_eV_per_atom": 0.02, "band_gap_with_spin_orbit_eV": 0.0, "states_at_fermi_level_with_spin_orbit_per_eV_per_atom": 0.65, "dimensions_of_bonding": 3, "is_polar": true, "nearest_neighbours_Å": {"Co–Co": 2.32, "Fe–Fe": 2.35, "W–Co": 2.39, "Fe–Co": 2.4, "Y–Co": 2.89}, "neighbours": {"Y": "7 Co (1 at 2.89, 4 at 3.07 and 2 at 3.12 Å), 12 Fe at 3.02 to 3.26 Å and 1 W at 3.16 Å", "W": "7 Co (1 at 2.39, 2 at 2.57 and 4 at 2.84 Å), 6 Fe (4 at 2.65 and 2 at 2.66 Å) and 1 Y at 3.16 Å", "Fe1": "4 Fe at 2.44 Å, 6 Co (2 at 2.55, 2 at 2.56 and 2 at 2.78 Å) and 2 Y at 3.02 Å [distorted icosahedron]", "Fe2": "4 Fe at 2.46 Å, 4 Co (2 at 2.62 and 2 at 2.71 Å), 2 W at 2.66 Å and 2 Y at 3.03 Å [distorted icosahedron]", "Fe3": "4 Fe (2 at 2.35, 1 at 2.44 and 1 at 2.46 Å), 5 Co at 2.40 to 2.61 Å, 1 W at 2.65 Å and 2 Y at 3.19 and 3.26 Å [icosahedron]", "Co1": "1 W at 2.39 Å, 6 Fe (2 at 2.55 and 4 at 2.57 Å), 6 Co (2 at 2.63 and 4 at 2.92 Å) and 1 Y at 2.89 Å", "Co2": "6 Fe at 2.40 to 2.78 Å, 1 W at 2.57 Å, 3 Co (2 at 2.61 and 1 at 2.63 Å) and 2 Y at 3.07 Å [distorted icosahedron]", "Co3": "5 Co (1 at 2.32, 2 at 2.61 and 2 at 2.92 Å), 6 Fe at 2.56 to 2.62 Å, 2 W at 2.84 Å and 1 Y at 3.12 Å"}, "lowest_mixture_of_other_formulas": [{"formula": "Fe9Co7", "space_group": "Pm-3m", "share_of_atoms": 0.615, "formation_energy_eV_per_atom": -0.205, "structure_is_from": "the Materials Project"}, {"formula": "FeCo", "space_group": "Pm-3m", "share_of_atoms": 0.231, "formation_energy_eV_per_atom": -0.219, "structure_is_from": "the Materials Project"}, {"formula": "W", "share_of_atoms": 0.077}, {"formula": "Y", "share_of_atoms": 0.077}], "energy_above_that_mixture_meV_per_atom": 195}, "structure": {"cell": {"a": 4.699, "b": 8.557, "c": 8.439}, "sites": [["Y", "2a", 0, 0, 0], ["W", "2a", 0, 0, 0.3742], ["Fe", "2b", 0, 0.5, 0.2743], ["Fe", "2b", 0, 0.5, 0.7265], ["Fe", "8e", 0.2496, 0.249, 0.7545], ["Co", "2a", 0, 0, 0.6572], ["Co", "4d", 0, 0.2698, 0.5068], ["Co", "4d", 0, 0.3642, 0.0042]], "relaxed_in": "r²SCAN", "before_relaxation": {"source": "a calculated one from the Materials Project", "space_group": "Imm2", "cell": {"a": 4.706, "b": 8.431, "c": 8.447}, "sites": [["Y", "2a", 0, 0, 0], ["W", "2a", 0, 0, 0.3745], ["Fe", "2b", 0, 0.5, 0.2736], ["Fe", "2b", 0, 0.5, 0.7302], ["Fe", "8e", 0.2487, 0.2488, 0.7515], ["Co", "2a", 0, 0, 0.6536], ["Co", "4d", 0, 0.2768, 0.5049], ["Co", "4d", 0, 0.36, 0.0036]]}}, "notes_on_the_results": {"notes": ["The formation energy is relative to hcp Y (ferromagnetic in r²SCAN, unlike the real metal; the moments lower that metal by about 40 meV per Y atom), bcc W, ferromagnetic bcc Fe and ferromagnetic fcc Co (lower in r²SCAN than its usual form)."]}, "run_times": {"relaxation_and_ground_state": ["The learned potential PET-OMat, first guess at the structure, which DFT may not use (13 atoms): 9 s on 4 vCPUs (AMD EPYC).", "r²SCAN single point (13 atoms, 75 k-points, spin-polarised): 88 s on 4 vCPUs (Intel Xeon).", "r²SCAN relaxation, 3 runs (spin-polarised): from 34 s (13 atoms, 256 k-points, 6 steps) to 7.1 min (26 atoms, 108 k-points, 13 steps) on 16 vCPUs, summing to 8.9 min.", "r²SCAN single point (13 atoms, 288 k-points, light settings): 19 s on 4 vCPUs (Intel Xeon).", "r²SCAN single point, 50 runs (spin-polarised): from 12 s (13 atoms, 288 k-points, light settings) to 2.6 min (26 atoms, 144 k-points, light settings) on 16 vCPUs, summing to 29 min.", "r²SCAN single point with band energies (13 atoms, 540 k-points, bands at 228 k-points, spin-polarised): 57 s on 16 vCPUs (AMD EPYC).", "r²SCAN single point with density of states (13 atoms, 144 k-points, 1,152-point k-mesh for the density of states, spin-polarised): 31 s on 16 vCPUs (AMD EPYC).", "r²SCAN+SOC single point with density of states (13 atoms, 144 k-points, 1,152-point k-mesh for the density of states): 2.1 min on 16 vCPUs (AMD EPYC).", "Together these used 11 vCPU-hours."]}}